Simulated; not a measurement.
{"reaction": "P(vinyl)3 → P(vinyl)2 + vinyl", "what": "Loss of vinyl from trivinylphosphine as a radical, in the gas", "ligands": {"vinyl": "vinyl"}, "about": "Each species is calculated as one uncharged molecule in vacuum, in its lowest form found, whatever its form in a real solid, liquid or vapour. Molecules are chosen to fill series, and some have never been made.", "series": ["Loss of vinyl from M(vinyl)3 as a radical, in the gas", "Loss of X from PX3 as a radical, in the gas", "Loss of vinyl from P(vinyl)Z2 as a radical, in the gas"], "method": {"program": "The DFT code, in Gaussian basis sets, with all electrons and scalar relativity (X2C).", "structures": "Shapes, conformers and spins were searched with the learned potential OrbMol-v2. The lowest few of each spin were then relaxed in PBE0-D3(BJ), which also gave the harmonic vibrations. That used x2c-TZVPPall on C and H, and the energies' basis on other atoms.", "energies": "Single points on those structures, each with a search for lower electronic states, in x2c-TZVPPall (quadruple zeta from K on) with added diffuse functions, and with no counterpoise correction. Open shells are unrestricted, and so is a singlet where that lowers it. Each species has the spin that is lowest in ωB97M-V, which is the main method. ωB97M(2) is a double hybrid.", "CCSD(T)": "On restricted Hartree–Fock orbitals, in x2c-TZVPPall, plus MP2's change on going to x2c-QZVPPall with added diffuse functions. Hf to Hg instead have cc-pwCVTZ-PP and cc-pwCVQZ-PP, with core potentials. The valence is correlated, with any shells just under it, and the rest is frozen. It isn't extrapolated to a complete basis.", "thermal_terms": "An ideal gas at 1 bar, of rigid rotors with PBE0-D3(BJ)'s unscaled harmonic vibrations. The entropy of modes under about 100 cm⁻¹ is damped by Grimme's formula. Only one conformer counts, so entropies and free energies of floppy molecules are rough. All the methods share these terms, and the spin–orbit shift.", "charges_and_bond_orders": "Intrinsic charges and spin populations come from the DFT code's own form of intrinsic atomic orbitals, and bond orders are Wiberg–Mayer indices in similar orbitals.", "spin_orbit_coupling": "Only degenerate radicals' first-order lowering is counted, from their PBE0 orbitals, or for a free atom from the DFT code's built-in PBE atom."}, "check_against_measurements": "This reaction counts as unchecked, as the check had too few cases like it. On 36 measured main-group bond enthalpies (nearly all to H, halogens or alkyls, and none of them to Ga or In), ωB97M-V is off by a mean of 10 kJ/mol (3.1%), and passes the marks that were set beforehand.", "check_of_the_search": "Of 139 random reactions that were searched again, with 2.5 times the effort and other random starts, 0 of 263 species and 2 of 32 saddles came out over 4 kJ/mol lower. The largest fall in a barrier was 41 kJ/mol (13%). The reaction enthalpies moved by a mean of 0.1 kJ/mol (0.04%). That leaves out 1 whose repeat hadn't ended.", "products_less_reactants": {"enthalpy_at_298_K_kJ_per_mol": {"ωB97M-V": 310.5, "PBE0-D3(BJ)": 297.0, "r²SCAN-D4": 273.6, "ωB97M(2)": 316.1, "CCSD(T)": 307.9}, "agreement": "The 5 values agree on its sign. They span 43 kJ/mol, or 14% of ωB97M-V's.", "its_parts_kJ_per_mol": {"ωB97M-V electronic energy": 327.3, "spin–orbit shift": 0.0, "PBE0-D3(BJ) zero-point energy": -20.5, "heating to 298 K": 3.7}, "PBE0-D3(BJ)_entropy_at_298_K_J_per_mol_K": 179, "ωB97M-V_Gibbs_energy_at_1_bar_kJ_per_mol": {"298 K": 257, "500 K": 220, "700 K": 183}, "D3(BJ)_dispersion's_part_of_PBE0's_value_kJ_per_mol": 13.1}, "the_broken_bond_in_PBE0-D3(BJ)": {"ligand": "vinyl", "distances_Å": {"P–C": 1.812}, "bond_order": 0.98, "relaxed_force_constant_N_per_m": 297, "ligand's_intrinsic_charge_e": -0.21, "ligand's_Bader_charge_e": -0.58, "electronic_energy_to_part_the_unrelaxed_fragments_kJ_per_mol": 353, "their_relaxation_afterwards_kJ_per_mol": {"the rest": -23, "the ligand": -16}}, "ceilings_on_the_rate": {"method": "A rough ceiling, as no path was searched: the equilibrium constant, times the rate at which the two products would rejoin if every collision of hard spheres 5 Å across did so, and at most kT/h. A barrier to rejoining, a change of spin or the need to line up makes the real rate lower, perhaps by powers of ten. It's the forward rate alone, in the high-pressure limit, so a small molecule at a reactor's pressure can be far slower, and a surface far faster. The rates aren't checked against measurements, and an error of 10 kJ/mol changes one 8-fold at 300 °C. The methods share their entropies, whose error can be tenfold too, and isn't in the spread.", "200 °C": {"log10_of_the_rate_per_s": {"ωB97M-V": -14.9, "PBE0-D3(BJ)": -13.4, "r²SCAN-D4": -10.8, "ωB97M(2)": -15.5, "CCSD(T)": -14.6}, "spread_across_methods_in_powers_of_ten": 4.7, "in_ωB97M-V": {"set_by": "the products' parting", "ΔH_kJ_per_mol": 310, "log10_of_the_prefactor_of_exp(−ΔH/RT)_per_s": 19.3}}, "300 °C": {"log10_of_the_rate_per_s": {"ωB97M-V": -8.9, "PBE0-D3(BJ)": -7.7, "r²SCAN-D4": -5.6, "ωB97M(2)": -9.4, "CCSD(T)": -8.7}, "spread_across_methods_in_powers_of_ten": 3.9, "in_ωB97M-V": {"set_by": "the products' parting", "ΔH_kJ_per_mol": 310, "log10_of_the_prefactor_of_exp(−ΔH/RT)_per_s": 19.3}}, "400 °C": {"log10_of_the_rate_per_s": {"ωB97M-V": -4.7, "PBE0-D3(BJ)": -3.7, "r²SCAN-D4": -1.9, "ωB97M(2)": -5.2, "CCSD(T)": -4.5}, "spread_across_methods_in_powers_of_ten": 3.3, "in_ωB97M-V": {"set_by": "the products' parting", "ΔH_kJ_per_mol": 309, "log10_of_the_prefactor_of_exp(−ΔH/RT)_per_s": 19.2}}}, "species": [{"species": "P(vinyl)3", "name": "trivinylphosphine", "formula": "C6H9P", "spin": "singlet", "starts_relaxed": {"by the learned potential": 48, "by DFT, until clearly higher": 3}, "in_PBE0-D3(BJ)": {"bonds_to_the_centre": [{"ligand": "vinyl", "count": 3, "distances_Å": {"P–C": 1.812}, "bond_order": 0.98, "relaxed_force_constant_N_per_m": 297, "ligand's_intrinsic_charge_e": -0.21}], "angles_degrees": {"C–P–C": [99, 102]}, "centre's_charge_e": {"intrinsic": 0.6, "Bader": 1.71}, "dipole_moment_D": 1.04, "highest_filled_level_eV": -6.33, "orbital_gap_eV": 5.71, "zero_point_energy_kJ_per_mol": 339.0, "entropy_at_298_K_J_per_mol_K": 381, "strongest_harmonic_infrared_bands_[cm⁻¹,km/mol]": [[621, 25], [687, 30], [956, 65], [1008, 62], [1430, 21]], "atoms_Å": "P 0.000 0.000 0.000; C 0.551 -1.763 -2.114; C 0.627 -1.492 -0.816; H 1.019 -2.647 -2.532; H 0.025 -1.113 -2.804; H 1.179 -2.163 -0.162; C -2.119 -0.508 1.769; C -0.881 -0.783 1.377; H -2.546 -0.971 2.651; H -2.748 0.192 1.230; H -0.279 -1.479 1.957; C -1.494 1.687 -1.578; C -1.370 0.460 -1.090; H -2.315 1.961 -2.233; H -0.775 2.463 -1.338; H -2.099 -0.310 -1.338"}}, {"species": "P(vinyl)2", "name": "divinylphosphorus", "formula": "C4H6P", "spin": "doublet", "⟨S²⟩_in_ωB97M-V": 0.785, "starts_relaxed": {"by the learned potential": 32, "by DFT, until clearly higher": 1}, "in_PBE0-D3(BJ)": {"bonds_to_the_centre": [{"ligand": "vinyl", "count": 2, "distances_Å": {"P–C": 1.772}, "bond_order": 1.15, "relaxed_force_constant_N_per_m": 323, "ligand's_intrinsic_charge_e": -0.19}], "angles_degrees": {"C–P–C": [101]}, "centre's_charge_e": {"intrinsic": 0.39, "Bader": 1.26}, "centre's_intrinsic_spin_population": 0.68, "dipole_moment_D": 1.19, "highest_filled_level_eV": -5.72, "orbital_gap_eV": 2.95, "zero_point_energy_kJ_per_mol": 222.3, "entropy_at_298_K_J_per_mol_K": 326, "strongest_harmonic_infrared_bands_[cm⁻¹,km/mol]": [[538, 18], [936, 65], [1000, 48], [3139, 16], [3149, 11]], "atoms_Å": "P 0.000 0.000 0.000; C 2.126 -1.672 -0.415; C 1.653 -0.594 0.234; H 3.138 -2.028 -0.265; H 1.509 -2.226 -1.115; H 2.308 -0.069 0.926; C -1.090 2.176 1.251; C -0.008 1.393 1.095; H -1.086 3.025 1.923; H -2.009 1.984 0.707; H 0.892 1.624 1.660"}}, {"species": "vinyl", "name": "vinyl radical", "formula": "C2H3", "smiles": "[CH]=C", "spin": "doublet", "⟨S²⟩_in_ωB97M-V": 0.762}], "run_times": ["search over shapes, conformers and spins, with the learned potential OrbMol-v2, 3 runs (5 to 16 atoms): 14 to 79 s each on 4 vCPUs (AMD EPYC).", "PBE0-D3(BJ) relaxations and vibrations, in the DFT code (16 atoms): 109 s on 8 vCPUs (AMD EPYC).", "single points in four functionals, with PBE0's charges and bond orders, in the DFT code (16 atoms): 96 s on 8 vCPUs (AMD EPYC).", "PBE0-D3(BJ) relaxations and vibrations, in the DFT code, 2 runs (5 to 11 atoms): 19 to 88 s each on 4 vCPUs (AMD EPYC).", "single points in four functionals, with PBE0's charges and bond orders, in the DFT code, 2 runs (5 to 11 atoms): 16 to 80 s each on 4 vCPUs (AMD EPYC).", "CCSD(T) in a triple-zeta basis, and MP2 in a quadruple-zeta one, in the DFT code (16 atoms): 121 s on 16 vCPUs (AMD EPYC).", "CCSD(T) in a triple-zeta basis, and MP2 in a quadruple-zeta one, in the DFT code (11 atoms): 179 s on 8 vCPUs (AMD EPYC).", "CCSD(T) in a triple-zeta basis, and MP2 in a quadruple-zeta one, in the DFT code (5 atoms): 8 s on 4 vCPUs (AMD EPYC).", "PBE0-D3(BJ) single points of the two unrelaxed fragments, in the DFT code (11 atoms): 6 s on 4 vCPUs (AMD EPYC)."]}